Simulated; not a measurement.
{"formula": "K3ErSi3O8(OH)2", "space_group": "Pnma", "property": "doping limits", "method": {"name": "r²SCAN supercells of the charged native defects, at one k-point, corrected for their size, and set against HSE06's band edges", "program": "VASP 6.6.1, with our DFT code for the band edges and the permittivity, and pydefect 0.10.1 for the correction", "known_error": "Where two crystals' limits differed by 0.75 eV or more, the one with the lower value had reached the higher measured carrier density in 26 of 26 p-type pairs, mostly against three oxides, and 36 of 47 n-type ones, and in wide gaps the limits can be too hopeful by 0.7 eV or more."}, "notes": ["A limit is the Fermi level at which the first of these native defects costs nothing, and says nothing of whether a dopant dissolves or is shallow.", "The remaining notes are on the crystal's structure and ground state.", "Er is calculated as trivalent, with its 4f electrons held in the core, so their moment and levels are left out. Its PAW file is pslibrary's, regenerated with an added f projector that was set by agreement with VASP.", "The gap in r²SCAN is usually too narrow, but the 4f levels that are left out, above all Pr's and Tb's, can really lie inside a wide gap, and make the real one narrower still."], "caution": "Some of these results are doubtful; see the notes after them.", "values": {"host_band_gap_eV": 6.53, "p_type_limit_above_valence_band_eV": 1.56, "n_type_limit_below_conduction_band_eV": 2.3, "growth_for_these_limits": "the best for each doping", "are_only_lower_bounds": true}, "structure": {"cell": {"a": 13.141, "b": 13.466, "c": 5.846}, "sites": [["K", "4c", 0.1273, 0.25, 0.0815], ["K", "8d", 0.1379, 0.0151, 0.4135], ["Er", "4c", 0.4596, 0.25, 0.9135], ["H", "8d", 0.0713, 0.0619, 0.8859], ["Si", "4c", 0.2474, 0.25, 0.5853], ["Si", "8d", 0.0986, 0.6035, 0.9126], ["O", "4c", 0.1261, 0.25, 0.5756], ["O", "4c", 0.2962, 0.25, 0.8351], ["O", "8d", 0.0313, 0.6307, 0.1354], ["O", "8d", 0.0429, 0.6305, 0.6765], ["O", "8d", 0.1305, 0.0166, 0.9133], ["O", "8d", 0.2128, 0.6532, 0.9336]], "relaxed_in": "r²SCAN", "starting_structure": "a calculated one from the Materials Project"}, "ground_state": {"method": "r²SCAN", "program": "our DFT code", "energy_above_hull_meV_per_atom": 0, "magnetic_order_without_4f_moments": "none"}, "notes_on_the_results": {"notes": ["The limits are from vacancies of K, Er, H, Si and O; the vacancy of a whole Si₃H₂O₁₀ ion; interstitial K, Er, H, Si and O; the antisites O on K, O on Er, O on H, O on Si, K on O, Er on O, Er on K, H on O, Si on O, Si on Er, Si on H, K on Er, Er on Si, H on Er and H on Si. Of the sites of O, only three were calculated. Net charges are in brackets, with any spin. With its electrons paired, each is taken at its usual charges, or, if it has none, at growing charges of both signs, up to one that is too great for it, and beyond 4 only as far as its ions' full charges lead. Unpaired electrons are tried where one of those states has a level for them. A listed state needn't be the defect's stable one anywhere in the gap, and at a high charge may include carriers that the host traps beside it. No molecular ion was calculated as an interstitial. The supercell has 152 atoms, and its images lie 11.7 Å apart. There, at one mean-value k-point, away from Γ, VASP relaxed 195 defect structures with PBEsol, and then, with r²SCAN, each defect's best at each charge that it held. A relaxation stops, often at its first step in the second functional, once it is predicted to gain under 4 meV more in the first or 8 meV in the second, and that gain is counted. One that runs out of steps may have up to 50 meV left. The size correction (after Kumagai and Oba) uses a static permittivity of 6.5 to 12.2 by axis.", "Aligned by the mean electrostatic potential, HSE06's valence-band top lies 0.81 eV below r²SCAN's, and its conduction-band bottom 0.24 eV above r²SCAN's, whose gap is 5.49 eV with the supercell's settings. The 4f electrons of Er are held in the core, so any band edge, level or trapping that they would bring is left out. The chemical potentials are bounded by the crystal's competing phases, calculated in our DFT code with r²SCAN at 0 K, and by H₂ and O₂ at 1000 K and 1 bar, with free energies from CODATA and the NIST-JANAF tables. Any lower form of its own formula is ignored.", "p-type limit: 1.56 eV, counted from the valence-band top into the gap. With the Fermi level there, interstitial H (+) costs nothing. This is in the growth that favours p-type doping most, with chemical potentials, counted from the elements at 0 K, of −2.55 eV for K, −9.30 eV for Er, −1.29 eV for H, −6.93 eV for Si and −1.10 eV for O, in equilibrium with O₂ gas at 1000 K and 1 bar, solid K₃ErSi₂O₇ from the Materials Project, solid K₃ErSi₃O₉ from OQMD and solid KHSi₂O₅ from the Materials Project. The limit depends on how stable solid K₃ErSi₃O₉ really is, for which only a predicted structure was used.", "In that growth, with the Fermi level at the valence-band top, the formation energies, in the order in which the donors would pin it, are −1.56 eV for interstitial H (+), −2.74 eV for the O vacancy (2+), −3.45 eV for K on O (3+), −0.93 eV for interstitial K (+), −2.46 eV for Si on H (3+), −1.45 eV for Er on K (2+), −1.14 eV for interstitial Er (3+), −1.48 eV for interstitial Si (4+), −0.25 eV for Si on Er (+), −0.19 eV for Er on O (5+), 1.28 eV for Si on O (6+), 1.01 eV for interstitial Si (3+, spin 1/2), 1.51 eV for Si on O (4+), 0.76 eV for Si on H (2+, spin 1/2), 1.13 eV for K on O (2+, spin 1/2), 2.89 eV for Si on O (5+, spin 1/2), 1.80 eV for Er on O (3+), 2.97 eV for Er on O (4+, spin 1/2), 1.15 eV for H on O (+), 4.47 eV for Si on O (3+, spin 1/2), 3.07 eV for interstitial Er (2+, spin 1/2), 1.85 eV for O on H (+), 2.05 eV for K on O (+), 2.22 eV for the O vacancy (+, spin 1/2), 4.62 eV for Si on O (2+), 5.49 eV for Er on O (2+, spin 1/2), 6.10 eV for O on Si (2+), 3.75 eV for Er on K (+, spin 1/2), 4.26 eV for O on K (+), 5.95 eV for O on Si (+, spin 1/2), 7.92 eV for O on Er (+), 8.61 eV for Si on O (+, spin 1/2) and 9.51 eV for Er on O (+). Where a defect costs more at a greater charge, by these energies it never takes that charge with the Fermi level in the gap. For the Si₃H₂O₁₀ vacancy (6+), a lower form of O on Er (+), a lower form of Si on O (6+) and a lower form of Si on O (5+, spin 1/2) there is only a rough estimate from PBEsol, by which each would pin the Fermi level later. Interstitial H (+) has 1 O at 0.97 Å.", "n-type limit: 2.30 eV, counted from the conduction-band bottom into the gap. With the Fermi level there, the K vacancy (−) and the H vacancy (−) cost nothing. This is in the growth that favours n-type doping most, with chemical potentials, counted from the elements at 0 K, of −2.02 eV for K, −7.39 eV for Er, −0.71 eV for H, −4.60 eV for Si and −2.27 eV for O, in equilibrium with H₂ gas at 1000 K and 1 bar, solid K₃ErSi₂O₇ from the Materials Project and solid K₃ErSi₃O₉ from OQMD.", "In that growth, with the Fermi level at the conduction-band bottom, the formation energies, in the order in which the acceptors would pin it, are −2.30 eV for the K vacancy (−), −2.30 eV for the H vacancy (−), −3.02 eV for K on Er (2−), −4.29 eV for O on K (3−), −2.78 eV for interstitial O (2−), −3.94 eV for H on Si (3−), −3.65 eV for the Er vacancy (3−), −2.36 eV for H on Er (2−), −3.61 eV for the Si vacancy (4−), −1.28 eV for O on K (2−, spin 1/2), −1.50 eV for the Si vacancy (3−, spin 1/2), −1.27 eV for O on Si (4−), −0.62 eV for H on Si (2−, spin 1/2), −0.13 eV for O on Er (3−), 0.26 eV for O on Si (3−, spin 1/2), 0.37 eV for the Er vacancy (2−, spin 1/2), 0.37 eV for interstitial H (−), 0.69 eV for Er on Si (−), 0.81 eV for interstitial O (−, spin 1/2), 1.53 eV for O on K (−), 3.13 eV for O on Er (2−, spin 1/2), 3.16 eV for O on Si (2−), 1.60 eV for O on H (−), 2.08 eV for H on Er (−, spin 1/2), 7.41 eV for Si on O (2−), 16.34 eV for Er on O (3−), 6.40 eV for O on Si (−, spin 1/2), 6.59 eV for O on Er (−), 15.44 eV for Er on O (2−, spin 1/2), 7.73 eV for K on O (−), 7.77 eV for Si on O (−, spin 1/2) and 11.95 eV for Er on O (−, spin 1). Where a defect costs more at a greater charge, by these energies it never takes that charge with the Fermi level in the gap. For O on Er (5−), O on H (3−), O on Si (6−) and K on Er (−) there is only a rough estimate from PBEsol, by which each would pin the Fermi level later. Around the K vacancy (−), its 7 nearest O (at first 2.71 to 3.07 Å away) move about 0.1 Å outwards, and its 2 nearest H (at first 2.96 to 3.27 Å away) move by under 0.05 Å on average.", "HSE06 often falls short in a gap this wide. DD-RSH-CAM, a hybrid whose exact exchange follows the crystal's screening in r²SCAN, puts the band edges 9.2 eV apart, by our DFT code and without spin–orbit coupling. In oxides that is often 0.5 eV or more too wide. With its edges in place of HSE06's, the same defects would give a p-type limit of 3.50 eV and an n-type limit of 3.07 eV. That can't be trusted across so large a difference, but the limits from HSE06 are probably too hopeful.", "O on K (3+), O on K (2+), O on Er (3+), O on Er (2+), O on H (3+), O on H (2+), O on Si (4+), O on Si (3+) and Si on Er (2+) are left out, since each doesn't hold that charge here, and takes electrons from the valence band or from distant atoms. K on O (3−), K on O (2−), Si on O (4−) and Si on O (3−) are left out, since each doesn't hold that charge here, and gives electrons to the conduction band or to distant atoms. Whether a defect holds a charge was tested only in PBEsol or r²SCAN, so a state that is left out might be held with the Fermi level between r²SCAN's band edge and HSE06's. One of the runs for each of O on K (3+), Si on O (2+), O on K (3−) and O on Er (5−) gave no usable energy, so a cheaper form may have been missed."]}, "run_times": {"this_property": ["Our DFT code, r²SCAN single point (76 atoms, 8 k-points): 34 s on 4 vCPUs (AMD EPYC).", "Our DFT code, HSE06 single point (76 atoms, 6 k-points): 3.7 min on 32 vCPUs (AMD EPYC).", "Our DFT code, r²SCAN single point with band energies (76 atoms, 45 k-points, bands at 4 k-points): 25 s on 16 vCPUs (AMD EPYC).", "Our DFT code, r²SCAN DFPT Γ-point phonons, permittivity and Born charges with their ground state (76 atoms, 8 k-points): 67 min on 16 vCPUs (AMD EPYC).", "pydefect, finite-size charge corrections, 257 runs: 2 to 5 s each on 4 vCPUs, summing to 12 min.", "Our DFT code, r²SCAN DFPT permittivity and Born charges with their ground state (76 atoms, 8 k-points): 4.3 min on 16 vCPUs (AMD EPYC).", "Our DFT code, RPA@r²SCAN dielectric matrix at one q-point with its ground state (76 atoms, 2 k-points, 4,315 empty bands, 100 eV screening cutoff): 15 min on 16 vCPUs (Intel Xeon).", "Our DFT code, DD-RSH-CAM single point (76 atoms, 6 k-points): 4.0 min on 32 vCPUs (Intel Xeon).", "Its runs, timed or not, include those on the perfect crystal, and any on an element, but not those behind its hull of competing phases."]}}